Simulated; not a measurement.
{"formula": "YBi3Cr4O12", "space_group": "Pm", "property": "relaxed structure and formation energy", "method": {"name": "r²SCAN+U (U = 1 eV on Cr)", "program": "dft", "known_error": "On oxides and halides with a U in our tests, it missed measured formation enthalpies by 0.03 eV per atom and volumes by 1% on average. Its competing phases and elements may have used one too. Put on one zero, their energies agreed within 0.13 meV per atom in nine of ten, but about one magnetic run in fifty ended in another state."}, "notes": ["A learned potential took the relaxation's first steps, and DFT finished it. No distortion of lower symmetry was looked for, except any that an order of spins or orbitals brings, so the crystal may be unstable against one.", "The values with spin–orbit coupling rest on a further run, with no atom moved and the spins started along c. All the others leave it out. In our tests on four compounds of Pb, formation energies lay 0.12 eV per atom below measured enthalpies on average without the coupling, and 0.03 below with it.", "The hull is built from a list of measured and predicted phases of these elements, in the same method. Most of those were relaxed by a learned potential and then loosely by DFT, which in a few left the potential's cell as it was.", "The energies of the metals with a U, and of O₂, F₂ and Cl₂, each have a shift that is fitted to measured formation enthalpies.", "A label such as Bi1 counts that element's sites, in the structure's order.", "Our list of phases has no other structure of this formula, so none was compared.", "In our tests on oxides, the gap in r²SCAN with a U missed measured ones by 0.5 eV on average, and was about as often too wide as too narrow.", "With spin–orbit coupling a gap in r²SCAN+U is usually too narrow, so it needn't be nearer the real one than the gap without.", "r²SCAN+U can choose the wrong magnetic order, or give one to a crystal that really has none."], "values": {"formation_energy_eV_per_atom": -2.193, "energy_above_hull_meV_per_atom": 19, "band_gap_eV": 2.61, "gap_is_direct": false, "least_direct_gap_eV": 2.88, "density_g_per_cm3": 8.06, "volume_Å3_per_atom": 11.5, "magnetic_order": "antiferromagnetic", "kind_of_order_is_decided_in_this_method": true, "net_moment_μB_per_formula_unit": 0.0, "formation_energy_with_spin_orbit_eV_per_atom": -2.118, "band_gap_with_spin_orbit_eV": 2.29, "dimensions_of_bonding": 3, "is_polar": true, "nearest_neighbours_Å": {"Cr–O": 1.98, "Bi–O": 2.27, "Y–O": 2.27}, "neighbours": {"Y": "8 O at 2.27 to 2.62 Å [1 more O at 3.19 Å]", "Bi1": "8 O at 2.30 to 2.63 Å [1 more O at 3.15 Å]", "Bi2 and Bi3": "8 O at 2.27 to 2.76 Å [2 more O at 3.14 to 3.21 Å]", "Cr1 and Cr2": "6 O at 1.98 to 2.01 Å [CrO₆ octahedron, angles 87 to 93°]", "O1 and O2": "2 Cr at 1.98 Å (147 to 149° apart), 1 Y at 2.27 to 2.32 Å and 1 Bi at 2.30 to 2.43 Å", "O3 and O4": "2 Cr at 2.01 Å (151° apart) and 2 Bi at 2.27 to 2.46 Å", "O5": "2 Cr at 2.01 Å (148° apart), 1 Y at 2.31 Å and 2 Bi at 2.61 and 2.69 Å", "O6 and O8": "2 Cr at 1.99 to 2.00 Å (150 to 152° apart), 2 Bi (1 at 2.35 to 2.37 and 1 at 2.66 to 2.76 Å) and 1 Y at 2.48 to 2.62 Å", "O7": "2 Cr at 2.00 Å (149° apart) and 3 Bi (1 at 2.33, 1 at 2.63 and 1 at 2.68 Å)"}, "shortest_distances_of_other_pairs_Å": {"Y–Cr": 3.1, "Bi–Cr": 3.13, "Y–Bi": 3.74, "Bi–Bi": 3.79, "Cr–Cr": 3.8}, "lowest_mixture_of_other_formulas": [{"formula": "Bi2O3", "space_group": "P2_1/c", "share_of_atoms": 0.375, "formation_energy_eV_per_atom": -1.373, "structure_is_from": "the Materials Project"}, {"formula": "Cr2O3", "space_group": "R-3c", "share_of_atoms": 0.375, "formation_energy_eV_per_atom": -2.375, "structure_is_from": "the Materials Project"}, {"formula": "YCrO3", "space_group": "Pnma", "share_of_atoms": 0.25, "formation_energy_eV_per_atom": -3.226, "structure_is_from": "the Materials Project"}], "energy_above_that_mixture_meV_per_atom": 19}, "structure": {"cell": {"a": 5.367, "b": 7.697, "c": 5.566, "beta": 90.03}, "sites": [["Y", "1a", -0.0003, 0, 0.0013], ["Bi", "1a", 0.4752, 0, 0.5101], ["Bi", "1b", 0.4964, 0.5, 0.6098], ["Bi", "1b", 0.9783, 0.5, 0.1077], ["Cr", "2c", 0.4846, 0.2467, 0.063], ["Cr", "2c", 0.9847, 0.2476, 0.5616], ["O", "1a", 0.5868, 0, 0.0862], ["O", "1a", 0.8948, 0, 0.5967], ["O", "1b", 0.076, 0.5, 0.538], ["O", "1b", 0.3952, 0.5, 0.0406], ["O", "2c", 0.1788, 0.1987, 0.2603], ["O", "2c", 0.2771, 0.1983, 0.7732], ["O", "2c", 0.6796, 0.292, 0.3636], ["O", "2c", 0.7885, 0.2893, 0.8621]], "relaxed_in": "r²SCAN+U (U = 1 eV on Cr)", "before_relaxation": {"source": "a guess, made by putting other elements into another crystal's structure, and relaxing or resizing it with learned potentials", "space_group": "Pm", "cell": {"a": 5.356, "b": 7.676, "c": 5.569, "beta": 90.04}, "sites": [["Y", "1a", 0, 0, 0], ["Bi", "1a", 0.4748, 0, 0.5087], ["Bi", "1b", 0.498, 0.5, 0.6137], ["Bi", "1b", 0.9775, 0.5, 0.1106], ["Cr", "2c", 0.4847, 0.247, 0.0635], ["Cr", "2c", 0.9845, 0.2481, 0.5613], ["O", "1a", 0.5867, 0, 0.0878], ["O", "1a", 0.8956, 0, 0.5966], ["O", "1b", 0.0749, 0.5, 0.5375], ["O", "1b", 0.397, 0.5, 0.0409], ["O", "2c", 0.1788, 0.1993, 0.2603], ["O", "2c", 0.2772, 0.1988, 0.7735], ["O", "2c", 0.6805, 0.2919, 0.3629], ["O", "2c", 0.7869, 0.2896, 0.8607]]}}, "notes_on_the_results": {"notes": ["Through its 8 O, Y shares faces with 2 Cr, edges with 4 Bi and 4 Cr, and corners with 6 Bi and 2 Cr. Through its 8 O, Bi1 shares faces with 2 Cr, edges with 2 Y, 2 Bi and 4 Cr, and corners with 2 Y, 4 Bi and 2 Cr. Through its 8 O, Bi2 shares faces with 2 Cr, edges with 4 Bi and 4 Cr, and corners with 4 Y, 2 Bi and 2 Cr. Through its 8 O, Bi3 shares faces with 2 Cr, edges with 2 Y, 2 Bi and 4 Cr, and corners with 6 Bi and 2 Cr. Through its 6 O, Cr1 shares faces with 2 Bi, edges with 2 Y and 2 Bi, and corners with 2 Bi and 6 Cr (Cr–O–Cr 147 to 152°). Through its 6 O, Cr2 shares faces with 1 Y and 1 Bi, edges with 4 Bi, and corners with 1 Y, 1 Bi and 6 Cr (Cr–O–Cr 148 to 152°).", "The formation energy is relative to hcp Y (ferromagnetic in r²SCAN, unlike the real metal; the moments lower that metal by about 40 meV per Y atom), rhombohedral Bi, Cr's fitted energy and O₂'s fitted energy.", "The relaxed crystal is itself among the listed phases, one built by analogy with a form of LaNd₃Cr₄O₁₂.", "Occupations of the d shells' natural orbitals, out of 1 for each spin, with U = 1 eV on Cr: Cr1, majority 0.99, 0.98 × 2, 0.30 × 2 and minority 0.24 × 2, 0.10 × 2, 0.09; Cr2, majority 0.98 × 3, 0.30 × 2 and minority 0.24 × 2, 0.11, 0.10, 0.09.", "The band gap is indirect, from the zone-boundary point k = (0, 0.5, 0.5) to the zone-boundary point k = (0.5, 0, −0.5). The least direct gap lies at a point near k = (0.26, 0.04, 0.28). Here k is in the reciprocal axes of the conventional cell."]}, "run_times": {"relaxation_and_ground_state": ["The learned potential PET-OMat, first guess at the structure, which DFT may not use (20 atoms): 15 s on 4 vCPUs (AMD EPYC).", "r²SCAN+U single point, 9 runs (20 atoms): from 26 s (36 k-points, spin-polarised, light settings) to 37 s (36 k-points, spin-polarised) on 4 vCPUs (AMD EPYC), summing to 4.5 min.", "r²SCAN+U single point, 34 runs (spin-polarised): from 11 s (20 atoms, 36 k-points, light settings) to 50 s (20 atoms, 180 k-points) on 16 vCPUs (AMD EPYC), summing to 14 min.", "r²SCAN+U relaxation, 2 runs (20 atoms, 36 k-points, spin-polarised): 21 s (5 steps) and 24 s (6 steps) on 16 vCPUs (AMD EPYC).", "r²SCAN+U single point with band energies, 4 runs (20 atoms, spin-polarised): from 18 s (36 k-points, bands at 13 k-points) to 87 s (180 k-points, bands at 154 k-points) on 16 vCPUs (AMD EPYC), summing to 3.4 min.", "r²SCAN+U+SOC single point with band energies, 2 runs (20 atoms, 36 k-points): 1.8 min (bands at 13 k-points) and 21 min (with a search for the band edges over many further k-points) on 16 vCPUs (AMD EPYC).", "Together these used 11 vCPU-hours."]}}